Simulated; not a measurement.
{"fragment": "CH3CH2C", "formula": "C3H5", "face": "Ru(10-11)", "about": "Part of a network of reactions for the thermal atomic layer deposition of Ru on itself. The slab was cut from the crystal at rev-vdW-DF2's lattice (a = 2.711, c = 4.276 Å), and is 6.5 Å thick, with its lowest 50% of atoms held. In rev-vdW-DF2 its surface energy is 10% above that of the lowest face that was tried, (0001). In rev-vdW-DF2's tests of this slab with Cl, CO and an adatom, a finer k-mesh than the energies' moved an energy of adsorption by up to 0.02 eV (1.0%), a wider cell (where the site was the same) by 0.008 eV (0.4%), and more held layers by 0.09 eV (4.8%), where the percentages are of those energies' mean size.", "method": "Plane-wave PAW DFT. rev-vdW-DF2 made the structures and vibrations, from starts that learned potentials proposed, and r²SCAN+rVV10, optB88-vdW and RPBE are single points on those structures. optB88-vdW is close kin to rev-vdW-DF2, so their agreement shows little, and RPBE has no dispersion, so it binds large fragments too weakly. A star marks what is adsorbed. Each fragment is alone in its cell on a clean face, where a film that grows is crowded and rough. Energies are electronic, with no zero-point energy unless they say so. The slab is Ru56, with its lowest 28 atoms held, in a cell of 0.93 nm² by 25 Å, with a dipole correction. Its k-mesh is 2×2 shifted for structures and 3×3 for energies, which are extrapolated from a Gaussian smearing of 0.2 eV. Each energy had a search for lower electronic states. rev-vdW-DF2's also tested for a magnet, and the other methods have spin only where it found one. Free molecules and solids were relaxed in rev-vdW-DF2 too, in cells and meshes of their own, and each method has one cutoff for them and the slab. Atoms count as bonded within 1.22 times the sum of their covalent radii plus 0.1 Å, and hollows of different stacking aren't told apart. Wavenumbers are with the slab held still, so by the reduced mass the stretch of a bond to one of its atoms is too low, by up to about half where that atom is much the lighter.", "search": "The learned potential PET-MAD relaxed 112 starts, which were made by docking it at random sites. It then tried 64 changes to the lowest. Another learned potential relaxed 144 more starts. DFT relaxed 5 of the proposed structures.", "known_errors": ["Against 9 binding energies of H, O and small molecules on Ru, Rh and Ir, derived from measurements, the mean absolute error was 0.33 eV (29% of the mean size) in rev-vdW-DF2, 0.49 (43%) in r²SCAN+rVV10, 0.33 (29%) in optB88-vdW and 0.29 (25%) in RPBE. In rev-vdW-DF2, all of them were too strong. RPBE's error is mostly that of NH₃ and two alkanes, which it binds too weakly or not at all. In rev-vdW-DF2, 7 differences between them of over 0.2 eV (0.61 on average) were 25% off, and 100% had the right sign. So rev-vdW-DF2 missed our pass mark (0.2 eV and 25%, with differences under 50% off and 85% right in sign). Trends between faces are barely tested. No measured case had a halogen, a precursor or a large ligand, or was on Mo or a compound.", "A random 75 early fragments were searched again, about three times as hard and from another seed. In rev-vdW-DF2 that found a state over 0.1 eV lower (3% of a mean formation energy) in 6 of them, by at most 0.8 eV. The larger ones among them had had about 50 to 65 starts on PET-MAD, where later ones have 112."], "first_starts_that_became_something_else_on_PET-MAD": {"CH3CHCH*": 1}, "formation_energy_eV": {"reaction": "3 CH4(g) → CH3CH2C* + 3.5 H2(g)", "rev-vdW-DF2": 0.96, "r²SCAN+rVV10": 1.07, "optB88-vdW": 1.03, "RPBE": 2.03, "range": "1.07 eV, 84% of their mean size (0.11 eV without RPBE)", "signs": "agree"}, "in_rev-vdW-DF2": {"bonded": "C to 4 Ru", "bonds_to_the_slab_Å": {"C1–Ru(s)": [2.12, 2.13, 2.17, 2.17]}, "own_bonds_Å": {"C1–C2": 1.52, "C2–H3": 1.11, "C2–H4": 1.11, "C2–C5": 1.53, "C5–H6": 1.1, "C5–H7": 1.1, "C5–H8": 1.1}, "bader_charge_e": -0.52, "bader_charges_e": {"C1": -0.59, "C2": 0.04, "H3": 0.01, "H4": 0.01, "C5": 0.02, "H6": 0.0, "H7": -0.0, "H8": -0.0}, "work_function_eV": {"clean": 5.2, "with_it": 4.76}, "d_band_centre_of_the_bonded_atoms_when_clean_eV": -1.38, "largest_move_of_a_slab_atom_Å": 0.06, "wavenumbers_cm-1": "26 91 134 223 251 324 404 528 746 880 1019 1021 1024 1226 1258 1346 1384 1429 1434 2857 2884 2927 2992 3010", "poses_and_their_eV_above_it_on_the_structures_mesh": [["C to 4 Ru", 0.0], ["C to 3 Ru", 0.37]], "structure_Å": "C1 0.00 0.00 0.91; C2 -0.05 -0.01 2.43; H3 -0.61 0.89 2.77; H4 -0.66 -0.87 2.76; C5 1.31 -0.06 3.13; H6 1.18 -0.06 4.22; H7 1.93 0.81 2.84; H8 1.86 -0.97 2.84; Ru(s) 1.29 -1.32 -0.23; Ru(s) 1.29 1.32 -0.23; Ru(s) -1.36 -1.38 0.03; Ru(s) -1.36 1.38 0.03"}, "run_times": ["a search for a fragment's poses with the learned potential PET-MAD (64 atoms): 311 s on 16 vCPUs (AMD EPYC).", "relaxations with a learned potential, and not DFT (64 atoms): 8 s on one shared H100.", "rev-vdW-DF2 relaxation of a slab, 6 runs (56 to 64 atoms): 27 to 281 s each on 16 vCPUs (AMD EPYC, Intel Xeon).", "rev-vdW-DF2 single point on a slab, with a search for lower electronic states, 3 runs (56 to 64 atoms): 19 to 386 s each on 16 vCPUs (AMD EPYC).", "r²SCAN+rVV10 single point on a slab, with a search for lower electronic states, 2 runs (56 to 64 atoms): 107 to 130 s each on 16 vCPUs (AMD EPYC).", "optB88-vdW single point on a slab, with a search for lower electronic states, 2 runs (56 to 64 atoms): 68 to 136 s each on 16 vCPUs (Intel Xeon).", "RPBE single point on a slab, with a search for lower electronic states, 2 runs (56 to 64 atoms): 29 to 66 s each on 16 vCPUs (AMD EPYC, Intel Xeon).", "rev-vdW-DF2 force constants of an adsorbate by finite differences in the DFT code, 2 runs (64 atoms): 265 to 283 s each on 16 vCPUs (AMD EPYC)."]}